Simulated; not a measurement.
{"formula": "Ce2Rh15Si7", "space_group": "Pm-3m", "property": "relaxed structure and formation energy", "method": {"name": "r²SCAN", "program": "dft", "known_error": "On alloys and other crystals with few anions or none in our tests, it missed measured formation enthalpies by 0.05 eV per atom and volumes by 1.5% on average. Its competing phases and elements may have used any of our builds. Put on one zero, their energies agreed within 0.13 meV per atom in nine of ten, but about one magnetic run in fifty ended in another state."}, "notes": ["A learned potential took the relaxation's first steps, and DFT finished it. No distortion of lower symmetry was looked for, except any that an order of spins or orbitals brings, so the crystal may be unstable against one.", "The hull is built from a list of measured and predicted phases of these elements, in the same method. Most of those were relaxed by a learned potential and then loosely by DFT, which in a few left the potential's cell as it was.", "In our tests the cohesive energies of 22 transition metals missed by 0.4 eV per atom on average, and a compound carries its elements' errors in proportion.", "The states at the Fermi level are averaged over about 0.1 eV.", "A label such as Ce1 counts that element's sites, in the structure's order.", "The formation energy is relative to fcc Ce, fcc Rh and diamond Si.", "Our list of phases has no other structure of this formula, so none was compared.", "r²SCAN leaves the 4f electron of trivalent Ce at the Fermi level, which can make an insulator a metal. A partly filled 4f shell has several states in r²SCAN, and a calculation can end in one that is up to 0.1 eV per atom above the lowest."], "values": {"formation_energy_eV_per_atom": -0.913, "energy_above_hull_meV_per_atom": 0, "cohesive_energy_eV_per_atom": 6.01, "band_gap_eV": 0.0, "states_at_fermi_level_per_eV_per_atom": 0.43, "unenhanced_sommerfeld_coefficient_mJ_per_K2_per_mol_of_atoms": 1.01, "density_g_per_cm3": 9.71, "volume_Å3_per_atom": 14.4, "magnetic_order": "none", "dimensions_of_bonding": 3, "is_polar": false, "nearest_neighbours_Å": {"Rh–Si": 2.33, "Ce–Rh": 2.41}, "neighbours": {"Ce1": "12 Rh at 2.97 Å and 6 Si at 3.23 Å", "Ce2": "14 Rh (2 at 2.41, 8 at 3.26 and 4 at 3.29 Å, the nearest two 180° apart)", "Rh1": "1 Ce at 2.41 Å, 4 Si at 2.67 Å and 8 Rh (4 at 2.85 and 4 at 2.98 Å)", "Rh2": "4 Si (2 at 2.38 and 2 at 2.61 Å), 8 Rh (4 at 2.85 and 4 at 2.97 Å) and 2 Ce at 2.97 and 3.29 Å", "Rh3": "4 Si (2 at 2.33 and 2 at 2.51 Å), 8 Rh (4 at 2.85, 2 at 2.98 and 2 at 3.13 Å) and 2 Ce at 3.26 Å", "Si1": "8 Rh (4 at 2.38 and 4 at 2.51 Å), 1 Si at 2.38 Å and 1 Ce at 3.23 Å", "Si2": "9 Rh (3 at 2.33, 3 at 2.61 and 3 at 2.67 Å)"}, "lowest_mixture_of_other_formulas": [{"formula": "Ce2Rh12Si7", "space_group": "P-3", "share_of_atoms": 0.5, "formation_energy_eV_per_atom": -0.994, "structure_is_from": "Alexandria"}, {"formula": "Rh2Si", "space_group": "Pnma", "share_of_atoms": 0.348, "formation_energy_eV_per_atom": -0.748, "structure_is_from": "the Materials Project"}, {"formula": "Ce4Rh12Si", "space_group": "Im-3m", "share_of_atoms": 0.152, "formation_energy_eV_per_atom": -0.747, "structure_is_from": "the Materials Project"}], "energy_above_that_mixture_meV_per_atom": -42}, "measured": ["Measured at an unlisted temperature: a = 8.818 Å (Tursina et al., Acta Crystallographica E, 2001; COD 2200381). The relaxed volume is 0.8% larger. In the measured cell, the relaxed fractional coordinates put every atom within 0.04 Å of its measured place.", "Measured: volume 14.28 Å³/atom (293 K, diffraction)."], "structure": {"cell": {"a": 8.842}, "sites": [["Ce", "1a", 0, 0, 0], ["Ce", "3c", 0, 0.5, 0.5], ["Rh", "6f", 0.2724, 0.5, 0.5], ["Rh", "12i", 0, 0.2372, 0.2372], ["Rh", "12j", 0.5, 0.1769, 0.1769], ["Si", "6e", 0.3652, 0, 0], ["Si", "8g", 0.2866, 0.2866, 0.2866]], "relaxed_in": "r²SCAN", "before_relaxation": {"source": "a measured one from the Crystallography Open Database", "space_group": "Pm-3m", "cell": {"a": 8.818}, "sites": [["Ce", "1a", 0, 0, 0], ["Ce", "3c", 0, 0.5, 0.5], ["Rh", "6f", 0.2759, 0.5, 0.5], ["Rh", "12i", 0, 0.2379, 0.2379], ["Rh", "12j", 0.5, 0.1766, 0.1766], ["Si", "6e", 0.3655, 0, 0], ["Si", "8g", 0.287, 0.287, 0.287]]}}, "notes_on_the_results": {"notes": ["The relaxed crystal is itself among the listed phases, one from the Materials Project, and the Materials Project or the COD lists a sample in its space group.", "No lower state came from starting with parallel or opposed spins."]}, "run_times": {"relaxation_and_ground_state": ["The learned potential PET-MAD, first guess at the structure, which DFT may not use (48 atoms): 13 s on 4 vCPUs (AMD EPYC).", "r²SCAN single point, 13 runs: from 19 s (48 atoms, 54 k-points, light settings) to 3.0 min (48 atoms, 54 k-points, spin-polarised, light settings) on 16 vCPUs (Intel Xeon), summing to 11 min.", "r²SCAN relaxation (48 atoms, 54 k-points, 5 steps): 29 s on 16 vCPUs (Intel Xeon).", "r²SCAN single point with band energies (48 atoms, 5×5×5 k-mesh, bands at 36 k-points): 57 s on 16 vCPUs (Intel Xeon).", "Together these used 3.4 vCPU-hours."]}}